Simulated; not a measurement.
{"formula": "RbLaTe4", "space_group": "P4/nbm", "property": "effective masses", "method": {"name": "r²SCAN+rVV10 without spin–orbit coupling or phonons, as the bare bands' conductivity masses, averaged over each edge's carriers at 300 K", "program": "The DFT code and BoltzTraP2 26.3.1", "known_error": "In our tests against HSE06 with spin–orbit coupling, r²SCAN's mean masses were 8% off for the electrons of 12 semiconductors and 13% off for the holes of nine, which were mostly too light."}, "notes": ["A carrier's mass is the harmonic mean over directions.", "The distance to the next band is the least at one k-point, among the states within 0.1 eV of the edge.", "Spin–orbit coupling on its heavy atoms can change the masses markedly.", "Coordinates of k are in the reciprocal axes of the conventional cell.", "The remaining notes are on the crystal's structure and ground state.", "Without spin–orbit coupling, a narrow gap in r²SCAN+rVV10 of a compound of Sb, Te, Hg or Tl can be too wide as well as too narrow."], "structure": {"origin_choice": 2, "cell": {"a": 7.005, "c": 9.102}, "sites": [["Rb", "2a", 0.25, 0.25, 0], ["La", "2b", 0.25, 0.25, 0.5], ["Te", "8m", 0.1091, 0.8909, 0.2864]], "relaxed_in": "r²SCAN+rVV10", "starting_structure": "a calculated one from the Alexandria database"}, "values": {"electron_mass_mₑ": 0.53, "electron_masses_by_direction_mₑ": {"in the ab plane": 0.37, "along c": 5.9}, "electron_density_of_states_mass_mₑ": 2.5, "effective_density_of_conduction_states_at_300_K_per_cm3": 1e+20, "conduction_bottom_at": "near k = (0.27, 0.27, 0)", "distance_to_the_next_conduction_band_eV": 0.12, "hole_mass_mₑ": 0.5, "hole_masses_by_direction_mₑ": {"in the ab plane": 0.33, "along c": 34}, "hole_density_of_states_mass_mₑ": 1.0, "effective_density_of_valence_states_at_300_K_per_cm3": 2.6e+19, "valence_top_at": "Γ", "distance_to_the_next_valence_band_eV": 0.46}, "ground_state": {"method": "r²SCAN+rVV10", "program": "dft", "energy_above_hull_meV_per_atom": 0, "magnetic_order": "none"}, "run_times": {"this_property": ["r²SCAN+rVV10 single point with band energies, 6 runs (12 atoms, 64 k-points): from 9 s (bands at 20 k-points) to 46 s (bands at 320 k-points) on 16 vCPUs, summing to 2.2 min.", "r²SCAN+rVV10 single point with band energies (12 atoms, 64 k-points, bands at 2 k-points): 18 s on 4 vCPUs (Intel Xeon).", "BoltzTraP2, band interpolation and Boltzmann transport (12 atoms, 5 bands, 610 irreducible k-points): 8 s on 4 vCPUs (AMD EPYC).", "Together these used 38 vCPU-minutes."]}}